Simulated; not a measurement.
{"formula": "Sr2FeSnO6", "space_group": "P4/mmm", "property": "magnetic ordering temperature, exchange couplings and magnons", "method": {"name": "r²SCAN linear response, with a classical Monte Carlo", "program": "The DFT code and UppASD 6.0.2"}, "notes": ["These values belong to the calculated collinear order, which may well not be the real one, and another order would have others.", "The spins are turned slightly, with all the electrons free to relax, and the energy is mapped on E = −Σ J e·e over pairs of unit vectors, so a positive J favours parallel spins.", "The response leaves out the U with which the crystal was relaxed.", "The model leaves out anisotropy, which can hold a collinear order against a small gain.", "The Curie–Weiss temperature is much rougher than an ordering temperature, and can have the wrong sign where couplings compete.", "A coupling's neighbours are the number of such pairs that an atom of its first site has, on average.", "An element's sites are numbered as they come in the structure.", "The values leave out spin–orbit coupling.", "The remaining notes are on the crystal's structure and ground state.", "r²SCAN+U can choose the wrong magnetic order, or give one to a crystal that really has none."], "caution": "Some of these results are doubtful; see the notes after them.", "values": {"curie_temperature_K": null, "mean_field_temperature_K": null, "curie_weiss_temperature_K": 625, "model_keeps_the_order": false, "magnon_bandwidth_meV": null, "mean_spins_with_what_they_induce_μB": {"Fe": 3.99}, "chief_couplings": [{"pair": "Fe–Fe", "distance_Å": 3.98, "neighbours": 4, "J_meV": 61.1}, {"pair": "Fe–Fe", "distance_Å": 5.63, "neighbours": 4, "J_meV": -3.1}, {"pair": "Fe–Fe", "distance_Å": 7.96, "neighbours": 4, "J_meV": -13.8}, {"pair": "Fe–Fe", "distance_Å": 11.88, "neighbours": 16, "J_meV": -0.04}, {"pair": "Fe–Fe", "distance_Å": 11.94, "neighbours": 4, "J_meV": -6.3}]}, "structure": {"cell": {"a": 3.98, "c": 7.866}, "sites": [["Sr", "2g", 0, 0, 0.2345], ["Fe", "1c", 0.5, 0.5, 0], ["Sn", "1d", 0.5, 0.5, 0.5], ["O", "2e", 0, 0.5, 0.5], ["O", "2f", 0, 0.5, 0], ["O", "2h", 0.5, 0.5, 0.2382]], "relaxed_in": "r²SCAN+U (U = 2.5 eV on Fe)", "starting_structure": "a calculated one from the Materials Project"}, "ground_state": {"method": "r²SCAN+U", "program": "dft", "energy_above_hull_meV_per_atom": 42, "magnetic_order": "ferromagnetic", "kind_of_order_is_decided_in_this_method": false}, "notes_on_the_results": {"notes": ["An oxide or a halide without a gap is often a false metal, whose couplings can be far from the real crystal's.", "In this calculation it is a metal. The moments on O2 (0.14 μB) and O3 (0.10 μB) count as induced, and not as spins. Induced moments are by Hirshfeld's partitioning.", "All of one atom's couplings add up to: Fe +161 meV. The model fades them out between 12 and 24 Å, and each sum is of the faded ones, though the chief couplings are given whole.", "Cooled in UppASD, the model ends in a spiral or canted state, 8.6 meV per spin below this order. That gain is 9.6% of the cooled state's energy. In that state the Fe–Fe pairs at 3.98 Å that are parallel in this order have a mean cosine of +0.71, and the Fe–Fe pairs at 7.96 Å that are parallel in this order have a mean cosine of 0.00.", "In a classical Monte Carlo (UppASD) the cooled state orders at 144 K, against 690 K in mean field. Since that state isn't the collinear order that was calculated, neither of its temperatures is given as a value. Couplings from small turns may not hold so far from the calculated order, so they suggest only that turning some spins would lower it. In one direction its order has next to no stiffness, since its layers or chains are hardly coupled or since couplings cancel, and a lone layer or chain of such spins never quite orders. So the Monte Carlo's figure is only an estimate: the temperature at which the order spreads across the finite sample that was simulated, or across one of its layers. Whether and where the real crystal orders would depend on its anisotropy and on quantum fluctuations, which are left out.", "The response is on a k-mesh of 1,183 points, with a smearing of 0.1 eV.", "A metal's distant couplings converge slowly. In our test on 142 metals of up to 16 atoms, by the force theorem, a k-mesh 1.5 times as fine, with the couplings faded out by 36 Å, changed the mean-field temperature by a median 1%. It changed those stiffnesses and magnon speeds that we would give as values by a median 3%, and one in ten by over 14%, and it reversed the order's stability against small turns in 9 of the metals.", "The remaining notes are on the crystal's structure and ground state.", "The magnetic order is undecided, since the lowest states are too close to rank with confidence.", "The Fe ions lie on a symmetry axis and, by a rough count from the net moment, may have their d level partly filled, and no run started from a Jahn–Teller distortion that alternates from ion to ion. So r²SCAN+U could have missed a gap that needs such a distortion, or an order of the orbitals or charges.", "The crystal comes out as a metal with its U, which suits insulators: a U favours moments, and an order of charges or orbitals that would open a gap can be missed."]}, "run_times": {"this_property": ["r²SCAN single point (10 atoms, 128 k-points, spin-polarised, light settings): 26 s on 4 vCPUs (Intel Xeon).", "r²SCAN single point with exchange couplings (10 atoms, 1,183 k-points, spin-polarised): 8.4 min on 4 vCPUs (Intel Xeon).", "UppASD, classical Heisenberg Monte Carlo temperature scan with the model's ground state (1 spin and 231 couplings per cell, supercells of some thousands of spins): 7.2 min on 2 vCPUs (AMD EPYC).", "Together these used 50 vCPU-minutes."]}}